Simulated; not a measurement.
{"formula": "Ba2LaTi3O9", "space_group": "Cmmm", "property": "Bader charges", "method": {"name": "r²SCAN+U (U = 1.4 eV on Ti), with Bader's analysis of the density", "program": "our DFT code", "known_error": "In our tests on over 100 crystals, our DFT code's and VASP's mean charges of an element differed by 0.01 e in the median, and by about 0.3 e at most, in perchlorates, where our DFT code's match a calculation with all the electrons."}, "notes": ["A Bader charge is not an oxidation state: in a salt it's usually smaller, and in an alloy it also counts how the atoms share the space.", "Our own script averages the atoms' charges, and gives any maximum of the density on a bond between two like atoms of a non-metal or metalloid to those atoms.", "Electrons between the atoms, as in an electride, count as an atom's unless the density has a maximum there.", "The remaining notes are on the crystal's structure and ground state.", "r²SCAN+U can choose the wrong magnetic order, or give one to a crystal that really has none."], "caution": "The crystal's structure or ground state is in some doubt; see the notes after the results.", "values": {"mean_charges_e": {"Ba": 1.56, "La": 2.17, "Ti": 2.27, "O": -1.35}, "mean_basin_volumes_Å3": {"Ba": 20.4, "La": 17.8, "Ti": 7.0, "O": 12.1}}, "structure": {"cell": {"a": 5.636, "b": 16.887, "c": 3.971}, "sites": [["Ba", "4i", 0, 0.3325, 0], ["La", "2a", 0, 0, 0], ["Ti", "2c", 0.5, 0, 0.5], ["Ti", "4j", 0, 0.1663, 0.5], ["O", "2b", 0.5, 0, 0], ["O", "4f", 0.25, 0.25, 0.5], ["O", "4i", 0, 0.1593, 0], ["O", "8q", 0.2409, 0.0789, 0.5]], "relaxed_in": "r²SCAN+U (U = 1.4 eV on Ti)", "starting_structure": "a guess, made by putting other elements into another crystal's structure, and relaxing or resizing it with learned potentials"}, "ground_state": {"method": "r²SCAN+U", "program": "our DFT code", "energy_above_hull_meV_per_atom": 0, "magnetic_order": "ferromagnetic"}, "notes_on_the_results": {"notes": ["The remaining notes are on the crystal's structure and ground state.", "The ground state's Fermi level lies about 0.6 eV above a gap of about 2.5 eV, with 1 electron between them for every 15 atoms.", "The crystal comes out as a metal with its U, which suits insulators: a U favours moments, and an order of charges or orbitals that would open a gap can be missed."]}, "run_times": {"this_property": ["Our DFT code, r²SCAN+U single point with Bader charges (15 atoms, 672 k-points, spin-polarised): 44 s on 16 vCPUs (AMD EPYC)."]}}